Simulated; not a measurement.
{"material": "PbI₂ on BiITe", "family": "stacked monolayers of unlike semiconductors", "design": {"first": "BiITe", "second": "PbI2"}, "what": "The band offsets of one monolayer on another. The barrier for an electron is the second sheet's conduction edge less the first's, and for a hole the first's valence edge less the second's. Where a sheet's two faces are of different elements, the one named last faces the other sheet. A polar sheet's free structure may be given either way up. No sheet's stability was tested. Structures are Cartesian, in Å.", "method": "The programs are VASP 6.6.1 (our patched build r9) and our DFT code, both without spin polarisation. Each free sheet is relaxed in r²SCAN+rVV10 in VASP, within its structure type, after a rough relaxation in PBEsol. Its band edges against the vacuum are from HSE06 in VASP, plus a shift by spin–orbit coupling. Its r²SCAN edges, which are given for comparison, are also VASP's, without the coupling. For BiITe, the spin–orbit shift is the difference between HSE06's bands with and without the coupling, in our DFT code. That sheet's bands are then interpolated onto a finer k-mesh, with the help of r²SCAN's bands with the coupling, also from our DFT code. The rise in the vacuum level across BiITe is from HSE06 in VASP, plus what the coupling adds to it in our DFT code's HSE06. For PbI₂, the spin–orbit shift is the difference between HSE06's bands with and without the coupling, in our DFT code. That sheet's bands are then interpolated onto a finer k-mesh, with the help of r²SCAN's bands with the coupling, also from our DFT code. A slightly strained common cell gives the spacing, the binding and the dipole that joining makes, which is added to the offsets. The stack is relaxed in r²SCAN+rVV10 in VASP, with no dipole correction, and then in our DFT code, with a dipole correction, to forces of 0.03 eV/Å. Its binding and dipole are from single points in r²SCAN+rVV10 in our DFT code, with a dipole correction and without spin–orbit coupling. The common cell stands for a twisted or incommensurate stack, on which the spacing and binding depend. The sheets' mixing of states and screening of each other are left out, as are excitons, and an alloy is one ordered cell. The check against measurements used only VASP, with spin–orbit shifts from r²SCAN, so the steps in our DFT code are untested against measurement.", "check_against_measurements": {"summary": "No barrier for electrons was scored against a measurement in this family. Five between dichalcogenides of Mo, W or Pt were missed by 0.07 eV on average (Baranowski 2017, Li 2021, Catanzaro 2023, Zhao 2024, Zhang 2025). The one that was found for another sheet, from MoS₂ into BN, is converted from two measurements for holes that disagree (Xing 2020, Huberich 2026), and the calculation is 1.3 eV under their mean. The barrier for holes failed its check, mostly through doubtful measurements that it missed by up to 2.8 eV, as from WSe₂ into SnS₂ (Zribi 2019). It was 0.4 to 0.5 eV too small into BN from three dichalcogenides (Ulstrup 2019, Sushko 2020, Magorrian 2022), and 0.4 too large from MoSe₂ into PbI₂ (Xiao 2020). From WS₂ into GaS it is 0.97 eV, against 0.58 for stoichiometric GaS and 0.92 for a sulphur-poor film (Lu 2021). The least change below is a guess from those misses. No binding energy was checked.", "properties": {"barrier for electrons": {"bar": "unchecked", "least_change_taken_as_resolved": "0.6 eV"}}, "failed": {"barrier for holes": "an error in a change of 1.12 eV, against a bar of 0.35 and 1.07 for predicting no change, mostly through three doubtful measurements among nine"}}, "caution": "Some of these results are doubtful; see the notes after them.", "first": {"name": "BiITe", "formula": "BiTeI", "structure_type": "octahedra, like CdI₂", "edges_against_the_facing_vacuum_eV": {"r2SCAN": {"valence": -5.803, "conduction": -3.918}, "HSE06": {"valence": -5.993, "conduction": -3.869}, "HSE06_with_spin_orbit_shift": {"valence": -5.725, "conduction": -4.751}}, "edges_in_this_cell's_zone": ["0.24 Å⁻¹ from Γ", "0.07 Å⁻¹ from Γ"], "gap_eV": 0.974, "least_direct_gap_eV": 1.144, "vacuum_rise_from_far_to_facing_side_eV": -0.572, "before_relaxing": {"symbols": ["I", "Bi", "Te"], "cell": [[4.3043, 0.0, 0.0], [-2.15215, 3.727633, 0.0], [0.0, 0.0, 17.378938]], "positions": [[0.0, 2.485089, 7.0], [0.0, 0.0, 8.698362], [2.15215, 1.242544, 10.378938]]}, "relaxed": {"symbols": ["I", "Bi", "Te"], "cell": [[4.355657, 0.0, 0.0], [-2.177829, 3.77211, 0.0], [0.0, 0.0, 17.788384]], "positions": [[-0.0, 2.51474, 7.0], [-0.0, 0.0, 9.077752], [2.177829, 1.25737, 10.788384]]}}, "second": {"name": "PbI2", "formula": "PbI2", "structure_type": "octahedra, like CdI₂", "edges_against_the_facing_vacuum_eV": {"r2SCAN": {"valence": -6.648, "conduction": -3.652}, "HSE06": {"valence": -6.923, "conduction": -3.611}, "HSE06_with_spin_orbit_shift": {"valence": -6.747, "conduction": -4.297}}, "edges_in_this_cell's_zone": ["0.29 Å⁻¹ from Γ", "Γ"], "gap_eV": 2.45, "least_direct_gap_eV": 2.702, "vacuum_rise_from_far_to_facing_side_eV": 0.0, "before_relaxing": {"symbols": ["I", "Pb", "I"], "cell": [[4.4902, 0.0, 0.0], [-2.2451, 3.888627, 0.0], [0.0, 0.0, 17.543427]], "positions": [[0.0, 2.592418, 7.0], [0.0, 0.0, 8.771713], [2.2451, 1.296209, 10.543427]]}, "relaxed": {"symbols": ["I", "Pb", "I"], "cell": [[4.564774, 0.0, 0.0], [-2.282387, 3.95321, 0.0], [0.0, 0.0, 17.767776]], "positions": [[-0.0, 2.635473, 7.0], [-0.0, 0.0, 8.883888], [2.282387, 1.317737, 10.767776]]}}, "alignment": "type I, with both carriers lowest in BiITe", "barriers_from_first_into_second_eV": {"electron": 0.404, "hole": 1.072}, "stack": {"principal_strains": [[0.0035, 0.0035], [-0.0034, -0.0034]], "spacing_A": 3.669, "rigid_binding_meV_per_A2": 9.82, "rise_of_second_sheet_by_the_dipole_eV": -0.05, "before_relaxing": {"symbols": ["I", "Bi", "Te", "I", "Bi", "Te", "I", "Bi", "Te", "I", "Bi", "Te", "I", "Bi", "Te", "I", "Bi", "Te", "I", "Bi", "Te", "I", "Bi", "Te", "I", "Bi", "Te", "I", "Bi", "Te", "I", "Bi", "Te", "I", "Bi", "Te", "I", "Bi", "Te", "I", "Pb", "I", "I", "Pb", "I", "I", "Pb", "I", "I", "Pb", "I", "I", "Pb", "I", "I", "Pb", "I", "I", "Pb", "I", "I", "Pb", "I", "I", "Pb", "I", "I", "Pb", "I", "I", "Pb", "I", "I", "Pb", "I"], "cell": [[15.758787, 0.0, 0.0], [7.879392, 13.647508, 0.0], [0.0, 0.0, 25.18316]], "positions": [[13.940464, 10.848019, 7.0], [12.122143, 12.5977, 9.077752], [11.516035, 10.148147, 10.788384], [18.183214, 9.798211, 7.0], [16.364893, 11.547892, 9.077752], [15.758786, 9.098338, 10.788384], [6.667178, 8.748403, 7.0], [20.607643, 10.498083, 9.077752], [20.001536, 8.04853, 10.788384], [10.909928, 7.698594, 7.0], [9.091607, 9.448275, 9.077752], [8.4855, 6.998722, 10.788384], [15.152679, 6.648786, 7.0], [13.334357, 8.398467, 9.077752], [12.72825, 5.948913, 10.788384], [3.636642, 5.598978, 7.0], [17.577108, 7.348658, 9.077752], [16.971, 4.899105, 10.788384], [7.879393, 4.549169, 7.0], [6.061071, 6.29885, 9.077752], [5.454964, 3.849297, 10.788384], [12.122143, 3.499361, 7.0], [10.303822, 5.249042, 9.077752], [9.697714, 2.799488, 10.788384], [16.364893, 2.449553, 7.0], [14.546572, 4.199233, 9.077752], [13.940465, 1.74968, 10.788384], [4.848857, 1.399744, 7.0], [3.030536, 3.149425, 9.077752], [2.424428, 0.699872, 10.788384], [9.091607, 0.349936, 7.0], [7.273286, 2.099617, 9.077752], [14.546571, 13.297572, 10.788384], [21.21375, 12.947636, 7.0], [11.516036, 1.049808, 9.077752], [18.789321, 12.247764, 10.788384], [9.697714, 11.897828, 7.0], [0.0, 0.0, 9.077752], [7.273285, 11.197955, 10.788384], [18.695251, 9.268339, 18.18316], [20.008482, 11.542924, 16.299272], [17.382018, 11.542923, 14.415384], [14.755554, 6.993755, 18.18316], [16.068786, 9.268339, 16.299272], [13.442321, 9.268339, 14.415384], [14.755554, 2.444585, 18.18316], [16.068786, 4.719169, 16.299272], [13.442322, 4.719169, 14.415384], [10.815857, 9.268339, 18.18316], [12.129089, 11.542924, 16.299272], [9.502625, 11.542923, 14.415384], [10.815858, 4.71917, 18.18316], [12.129089, 6.993754, 16.299272], [9.502625, 6.993754, 14.415384], [10.815858, 0.17, 18.18316], [12.12909, 2.444585, 16.299272], [9.502625, 2.444584, 14.415384], [6.876161, 6.993755, 18.18316], [8.189393, 9.268339, 16.299272], [5.562928, 9.268339, 14.415384], [6.876161, 2.444585, 18.18316], [8.189393, 4.719169, 16.299272], [5.562928, 4.719169, 14.415384], [14.755554, 11.542924, 18.18316], [8.189393, 0.17, 16.299272], [5.562929, 0.17, 14.415384], [2.936464, 4.71917, 18.18316], [4.249696, 6.993754, 16.299272], [17.382018, 6.993754, 14.415384], [2.936465, 0.17, 18.18316], [4.249696, 2.444585, 16.299272], [1.623232, 2.444584, 14.415384], [6.87616, 11.542924, 18.18316], [0.31, 0.17, 16.299272], [13.442322, 0.17, 14.415384]]}, "relaxed": {"symbols": ["I", "Bi", "Te", "I", "Bi", "Te", "I", "Bi", "Te", "I", "Bi", "Te", "I", "Bi", "Te", "I", "Bi", "Te", "I", "Bi", "Te", "I", "Bi", "Te", "I", "Bi", "Te", "I", "Bi", "Te", "I", "Bi", "Te", "I", "Bi", "Te", "I", "Bi", "Te", "I", "Pb", "I", "I", "Pb", "I", "I", "Pb", "I", "I", "Pb", "I", "I", "Pb", "I", "I", "Pb", "I", "I", "Pb", "I", "I", "Pb", "I", "I", "Pb", "I", "I", "Pb", "I", "I", "Pb", "I", "I", "Pb", "I"], "cell": [[15.758787, 0.0, 0.0], [7.879392, 13.647508, 0.0], [0.0, 0.0, 25.320563]], "positions": [[13.961424, 10.895864, 7.062036], [12.133448, 12.619549, 9.143305], [11.514883, 10.179701, 10.858584], [18.217023, 9.797416, 7.063908], [16.397941, 11.567862, 9.114046], [15.77179, 9.138002, 10.848165], [6.674821, 8.792335, 7.064649], [20.61368, 10.517492, 9.15598], [19.992292, 8.036253, 10.827707], [10.912316, 7.802387, 7.052099], [9.079714, 9.494112, 9.154648], [8.444435, 7.004196, 10.779361], [15.13538, 6.700012, 7.059325], [13.336756, 8.453, 9.137292], [12.685277, 6.005993, 10.806523], [3.58369, 5.597386, 7.04532], [17.5641, 7.366473, 9.136499], [16.961712, 4.915242, 10.844262], [7.867214, 4.590862, 6.990926], [6.034794, 6.315257, 9.073009], [5.472489, 3.840228, 10.759555], [12.135996, 3.543542, 7.028712], [10.295218, 5.306698, 9.05227], [9.692767, 2.857588, 10.73493], [16.325868, 2.456138, 7.084865], [14.537258, 4.249803, 9.129075], [13.929273, 1.823033, 10.843702], [4.810945, 1.406709, 7.039636], [3.010807, 3.155803, 9.125805], [2.452559, 0.712554, 10.864914], [9.138681, 0.34923, 7.018807], [7.283069, 2.117707, 9.033292], [14.600249, 13.339796, 10.786763], [21.253335, 12.949959, 7.085629], [11.539885, 1.089381, 9.096094], [18.811885, 12.306734, 10.826788], [9.689657, 11.948611, 7.100843], [0.000451, 0.029031, 9.189088], [7.25644, 11.220941, 10.886309], [18.67423, 9.272993, 18.282622], [19.977902, 11.504372, 16.335636], [17.294421, 11.521345, 14.492432], [14.793722, 6.941915, 18.299089], [16.053476, 9.226004, 16.382545], [13.447109, 9.184427, 14.461855], [14.813796, 2.378604, 18.217553], [16.095474, 4.702306, 16.359272], [13.458733, 4.632483, 14.498088], [10.818919, 9.230915, 18.240084], [12.115967, 11.489424, 16.325429], [9.525876, 11.498234, 14.385365], [10.883668, 4.654652, 18.323505], [12.170637, 6.930056, 16.409542], [9.558866, 6.891886, 14.547476], [10.813102, 0.101131, 18.2793], [12.141941, 2.378936, 16.398777], [9.456489, 2.401309, 14.604948], [6.884823, 7.046753, 18.293698], [8.209457, 9.244703, 16.326495], [5.579554, 9.243336, 14.454402], [6.831211, 2.40499, 18.336639], [8.205144, 4.694833, 16.504959], [5.617072, 4.741433, 14.579279], [14.689966, 11.466374, 18.284829], [8.145142, 0.121496, 16.449956], [5.532308, 0.187168, 14.517442], [2.936328, 4.731573, 18.287467], [4.252408, 7.008003, 16.403855], [17.409665, 6.99691, 14.466546], [2.890888, 0.112231, 18.200848], [4.234449, 2.442305, 16.404559], [1.649047, 2.474535, 14.436584], [6.882042, 11.538848, 18.17487], [0.311343, 0.13837, 16.256674], [13.383372, 0.10755, 14.429355]]}}, "notes_on_the_results": {"warnings": ["One barrier is too near zero for this method to settle the type of alignment."]}, "run_times": ["HSE06 bands of a free sheet in our DFT code, on 12×12 k-points, 2 runs (3 atoms): 35 to 80 s each on 16 vCPUs (Intel Xeon).", "HSE06 bands of a free sheet with spin–orbit coupling in our DFT code, on 12×12 k-points, 2 runs (3 atoms): 552 to 598 s each on 16 vCPUs (Intel Xeon).", "r²SCAN bands of a free sheet with spin–orbit coupling in our DFT code, on 24×24 k-points, 2 runs (3 atoms): 36 to 79 s each on 16 vCPUs (Intel Xeon).", "relaxation in r²SCAN+rVV10, in our DFT code (75 atoms): 106 s on 16 vCPUs (AMD EPYC).", "single point in r²SCAN+rVV10, in our DFT code, 3 runs (36 to 75 atoms): 30 to 107 s each on 16 vCPUs (AMD EPYC, Intel Xeon)."]}